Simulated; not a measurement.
{"formula": "SrAs2O6", "space_group": "P6_3/mcm", "property": "band gap under pressure", "method": {"name": "r²SCAN, from cells of slightly less and more volume with the shape and atoms relaxed, at 0 K", "program": "dft", "known_error": "In our tests of r²SCAN on nine mostly stiff crystals without moments, the gap's dE/d ln V was on average 1.0 eV from the measured one and its dE/dP 7 meV per GPa, though a soft crystal's error per GPa can be many times that."}, "notes": ["The remaining notes are on the crystal's structure and ground state.", "The gap in r²SCAN is typically 20 to 30% too narrow, by our tests."], "values": {"gap_slope_with_pressure_meV_per_GPa": 60.6, "gap_slope_with_log_volume_eV": -7.09, "least_direct_gap_slope_with_log_volume_eV": -8.03, "hydrostatic_bulk_modulus_GPa": 117}, "structure": {"cell": {"a": 4.868, "c": 10.926}, "sites": [["Sr", "2a", 0, 0, 0.25], ["As", "4d", "1/3", "2/3", 0], ["O", "12k", 0.3826, 0, 0.0949]], "relaxed_in": "r²SCAN", "starting_structure": "a calculated one from the Materials Project"}, "ground_state": {"method": "r²SCAN", "program": "dft", "energy_above_hull_meV_per_atom": 0, "band_gap_eV": 4.39, "magnetic_order": "none"}, "notes_on_the_results": {"notes": ["With 2% less and more volume (steps of 0.02 in ln V), and the shape and atoms relaxed, the pressure changes by +2.44 and −2.23 GPa, which is a bulk modulus of 117 GPa. Each 1% of volume changes a by 0.21% and c by 0.58%.", "The r²SCAN gap changes by +142 meV when squeezed and by −141 meV when stretched, so dE/d ln V is −7.09 eV and dE/dP is 60.6 meV per GPa.", "The least direct gap changes by +162 meV when squeezed and by −159 meV when stretched, so its dE/d ln V is −8.03 eV and its dE/dP is 68.6 meV per GPa."]}, "run_times": {"this_property": ["r²SCAN relaxation in a fixed cell, 5 runs (18 atoms, 256 k-points): from 9 s (1 step) to 14 s (4 steps) on 16 vCPUs (AMD EPYC), summing to 55 s.", "r²SCAN single point with band energies, 3 runs (18 atoms, bands at 28 k-points): from 11 s (50 k-points) to 13 s (75 k-points) on 4 vCPUs (AMD EPYC), summing to 37 s.", "Together these used 17 vCPU-minutes."]}}